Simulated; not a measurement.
{"formula": "LaHI2", "space_group": "R3m", "property": "spin–orbit splittings at the band edges", "method": {"name": "r²SCAN with spin–orbit coupling", "program": "dft", "known_error": "In our tests on 11 semiconductors with no atom heavier than tellurium, r²SCAN's split-off energies were typically 5% under the measured ones (in Carrier and Wei, arXiv:cond-mat/0403409), while its gaps are usually too narrow, and its spin splittings have had only one test against measurement (Sakano et al., arXiv:1205.3005)."}, "notes": ["The bands, and so the gap, were made self-consistent with spin–orbit coupling, with no atom moved.", "Coordinates of k are in the reciprocal axes of the conventional cell.", "The remaining notes are on the crystal's structure and ground state.", "The gap of a halide in r²SCAN+rVV10 is typically 25 to 35% too narrow, by our tests.", "With spin–orbit coupling a gap in r²SCAN+rVV10 is usually too narrow, so it needn't be nearer the real one than the gap without."], "structure": {"cell": {"a": 4.214, "c": 23.373}, "sites": [["La", "3a", 0, 0, 0], ["H", "3a", 0, 0, 0.3333], ["I", "3a", 0, 0, 0.5733], ["I", "3a", 0, 0, 0.76]], "relaxed_in": "r²SCAN+rVV10", "starting_structure": "a calculated one from the Open Quantum Materials Database"}, "values": {"r²SCAN_gap_without_the_coupling_eV": 3.37, "r²SCAN_gap_with_the_coupling_eV": 3.23, "valence_top_at": "near k = (0.02, 0.04, 1.5)", "conduction_bottom_at": "Γ", "valence_spin_splitting_meV": 2, "conduction_spin_splitting_meV": 0, "conduction_spin_splitting_coefficient_α_eV_Å": "under 0.05"}, "ground_state": {"method": "r²SCAN+rVV10", "program": "dft", "energy_above_hull_meV_per_atom": 0, "magnetic_order": "none"}, "notes_on_the_results": {"notes": ["Without the coupling, neither edge is a threefold level that lies clear of the other bands, so no split-off energy is given.", "Spins at the valence edge: the band's two branches lie 1.7 meV apart. The edge lies 0.095 Å⁻¹ from the zone-boundary point k = (0, 0, 1.5), where time reversal makes them meet, and 9.8 meV higher than the band there. That is more than the splitting, so the edge has been moved by something else, and no linear coefficient describes it.", "Spins at the conduction edge: the band's two branches lie within 1 meV of each other. Near Γ they have no splitting that is linear in k, or one with a coefficient under 0.05 eV Å."]}, "run_times": {"this_property": ["r²SCAN single point, 2 runs (4 atoms): 7 s (100 k-points) and 13 s (392 k-points) on 4 vCPUs (Intel Xeon).", "r²SCAN single point with band energies, 4 runs (4 atoms, 100 k-points): from 8 s (bands at 26 k-points) to 11 s (bands at 68 k-points) on 4 vCPUs (Intel Xeon), summing to 37 s.", "r²SCAN+SOC single point with band energies (4 atoms, 100 k-points, with a search for the band edges over many further k-points): 15 s on 16 vCPUs (Intel Xeon).", "Together these used 7.8 vCPU-minutes."]}}